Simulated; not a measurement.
{"formula": "ScCoCuGa", "space_group": "F-43m", "property": "relaxed structure and formation energy", "method": {"name": "r²SCAN", "program": "dft", "known_error": "On magnetic metals in our tests, it missed measured formation enthalpies by 0.08 eV per atom and volumes by 2% on average. Its competing phases and elements may have used any of our builds. Put on one zero, their energies agreed within 0.13 meV per atom in nine of ten, but about one magnetic run in fifty ended in another state."}, "notes": ["A learned potential took the relaxation's first steps, and DFT finished it. No distortion of lower symmetry was looked for, except any that an order of spins or orbitals brings, so the crystal may be unstable against one.", "The hull is built from a list of measured and predicted phases of these elements, in the same method. Most of those were relaxed by a learned potential and then loosely by DFT, which in a few left the potential's cell as it was.", "In our tests the cohesive energies of 22 transition metals missed by 0.4 eV per atom on average, and a compound carries its elements' errors in proportion.", "The states at the Fermi level are averaged over about 0.1 eV.", "The formation energy is relative to hcp Sc (ferromagnetic in r²SCAN, unlike the real metal; the moments lower that metal by about 40 meV per Sc atom), ferromagnetic fcc Co (lower in r²SCAN than its usual form), fcc Cu and α-Ga.", "Our list of phases has no other structure of this formula, so none was compared.", "r²SCAN puts the magnetic metals Cr, Fe and Co too low in energy beside many of their compounds, so one that has been made can seem unstable, most of all where that element is among its competing phases. In our tests, the formation energies of CoSb, Co₂P, Zr₂Co, HfCo₂, FeGe, FeSi and Cr₃Si lay about 0.1 to 0.2 eV per atom above measured ones, but those of Pt's alloys with Cr or Fe (CrPt₃, FePt, FePt₃ and Fe₃Pt) lay about as far below.", "r²SCAN can give a metal moments that are too large, or that the real one lacks, and can choose the wrong order."], "structure": {"cell": {"a": 6.107}, "sites": [["Sc", "4a", 0, 0, 0], ["Co", "4c", 0.25, 0.25, 0.25], ["Cu", "4d", 0.75, 0.75, 0.75], ["Ga", "4b", 0.5, 0.5, 0.5]], "relaxed_in": "r²SCAN", "before_relaxation": {"source": "a calculated one from the Open Quantum Materials Database", "space_group": "F-43m", "cell": {"a": 6.083}, "sites": [["Sc", "4a", 0, 0, 0], ["Co", "4c", 0.25, 0.25, 0.25], ["Cu", "4d", 0.75, 0.75, 0.75], ["Ga", "4b", 0.5, 0.5, 0.5]]}}, "values": {"formation_energy_eV_per_atom": -0.348, "energy_above_hull_meV_per_atom": 72, "cohesive_energy_eV_per_atom": 4.22, "band_gap_eV": 0.0, "states_at_fermi_level_per_eV_per_atom": 0.42, "unenhanced_sommerfeld_coefficient_mJ_per_K2_per_mol_of_atoms": 1.0, "density_g_per_cm3": 6.92, "volume_Å3_per_atom": 14.24, "magnetic_order": "antiferromagnetic", "kind_of_order_is_decided_in_this_method": true, "net_moment_μB_per_formula_unit": 0.0, "dimensions_of_bonding": 3, "is_polar": false, "nearest_neighbours_Å": {"Co–Ga": 2.64, "Sc–Co": 2.64, "Sc–Cu": 2.64}, "neighbours": {"Sc": "4 Co at 2.64 Å, 4 Cu at 2.64 Å and 6 Ga at 3.05 Å", "Co": "4 Ga at 2.64 Å, 4 Sc at 2.64 Å and 6 Cu at 3.05 Å", "Cu": "4 Sc at 2.64 Å, 4 Ga at 2.64 Å and 6 Co at 3.05 Å", "Ga": "4 Co at 2.64 Å, 4 Cu at 2.64 Å and 6 Sc at 3.05 Å"}, "lowest_mixture_of_other_formulas": [{"formula": "ScCuGa", "space_group": "Imm2", "share_of_atoms": 0.75, "formation_energy_eV_per_atom": -0.561, "structure_is_from": "Alexandria"}, {"formula": "Co", "share_of_atoms": 0.25}], "energy_above_that_mixture_meV_per_atom": 72}, "run_times": {"relaxation_and_ground_state": ["The learned potential PET-OMat, first guess at the structure, which DFT may not use (4 atoms): 7 s on 4 vCPUs (AMD EPYC).", "r²SCAN single point, 7 runs: from 7 s (4 atoms, 6×6×6 k-mesh, spin-polarised) to 38 s (8 atoms, 768 k-points, spin-polarised) on 4 vCPUs (AMD EPYC), summing to 2.0 min.", "r²SCAN relaxation (4 atoms, 9×9×9 k-mesh, spin-polarised, 4 steps): 14 s on 4 vCPUs (AMD EPYC).", "r²SCAN relaxation (4 atoms, 16×16×16 k-mesh, spin-polarised, 2 steps): 10 s on 16 vCPUs (AMD EPYC).", "r²SCAN single point with band energies (8 atoms, 768 k-points, bands at 193 k-points, spin-polarised): 19 s on 16 vCPUs (AMD EPYC).", "Together these used 17 vCPU-minutes."]}}